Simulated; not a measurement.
{"material": "amorphous La₀.₇Hf₀.₃O₁.₄₁N₀.₁₆ on 4H-SiC", "family": "amorphous insulators on GaN and silicon carbide", "design": {"channel": "4H-SiC", "host": "La", "guest": "Hf", "share": 0.3, "nitrogen": 0.1}, "what": "one periodic stack of partly crystallised La₀.₇Hf₀.₃O₁.₄₁N₀.₁₆ and 4H-SiC(0001), with two interfaces", "formula": "Hf10La24C120H24N6O59Si120", "method": "Quenched from the melt with the learned potential PET-MAD, and partly relaxed in r²SCAN with the channel's inner planes held. The barriers use this stack's line-up, HSE06 edges for the channel, and dielectric-dependent PBE0 edges for the vibrating glass. The channel is two mirrored halves, whose backs are capped with hydrogen and face each other across a gap.", "check_against_measurements": {"summary": "Barriers for holes were compared with 18 photoemission values from three groups, mostly of simple oxides on GaN. A change of insulator within one group's values was 0.63 eV off, against 1.03 eV for predicting no change, but among the metal oxides alone it was hardly better than predicting no change. Barriers for electrons failed the same check (1.6 eV off, no better than no change), and oxynitrides, the interface's own dipole and the other properties are unchecked.", "properties": {"barrier for holes": {"bar": "missed, with an error in a change of 0.63 eV, where 0.5 was allowed and predicting no change gives 1.03", "least_change_taken_as_resolved": "0.65 eV"}}, "failed": {"barrier for electrons": "an error in a change of 1.63 eV, against a bar of 0.50 and 1.60 for predicting no change"}}, "known_limit": "Against 12 measured cases on GaN and SiC, ten of this method's conduction edges were within about 0.8 eV, as often high as low. MgO's was about 3 eV too low, and that of an oxide of Al and Ti 1.5 eV too high. So a change in the barrier for electrons between insulators was no better than predicting none.", "caveats": ["By our own rule, a cell is partly crystallised if its cations' strongest Bragg peak is over half a perfect crystal's. Glassy ones have 0.15 to 0.4 of it, and some lie between.", "The hybrid's gaps of these glasses can miss those of real films by about 2 eV either way. Silica's is 9.9 eV against a measured 8.9 (Afanas'ev and Stesmans, 2000), and MgO's barriers on GaN are 2.3 eV for holes and 0.1 for electrons, against a measured 1.2 and 2.8 (Supardan and colleagues, 2019)."], "quench_ps": 13.8, "partly_crystallised": true, "strongest_bragg_peak_of_the_cations": 0.513, "barriers_ev": {"electrons": 0.562, "holes": 0.907}, "r2scan_gap_at_one_k_point_ev": 1.244, "largest_force_left_ev_angstrom": 0.06, "structure_from_learned_potential": {"lattice_angstrom": [[9.228, 5.328, 0.0], [-9.228, 5.328, 0.0], [0.0, 0.0, 45.404]], "sites_fractional": [["Si", 0.0018, 0.503, 0.6047], ["Si", 0.1706, 0.8379, 0.6025], ["Si", 0.0067, 0.0059, 0.6037], ["Si", 0.1665, 0.3348, 0.6046], ["Si", 0.3332, 0.6668, 0.6046], ["Si", 0.3407, 0.1683, 0.6044], ["Si", 0.5018, 0.5027, 0.6057], ["Si", 0.6688, 0.835, 0.6057], ["Si", 0.5002, 0.9985, 0.5973], ["Si", 0.6699, 0.3364, 0.6045], ["Si", 0.84, 0.6745, 0.6047], ["Si", 0.8307, 0.1638, 0.604], ["C", 0.1687, 0.6682, 0.5899], ["C", 0.3352, 0.0024, 0.5881], ["C", 0.1732, 0.1713, 0.5901], ["C", 0.3347, 0.5014, 0.5906], ["C", 0.5015, 0.8305, 0.5895], ["C", 0.5033, 0.3374, 0.5904], ["C", 0.6688, 0.6689, 0.5911], ["C", 0.8346, 0.9997, 0.5904], ["C", 0.6678, 0.1681, 0.5888], ["C", 0.8366, 0.5045, 0.5904], ["C", 0.0039, 0.8379, 0.5894], ["C", 0.9986, 0.3333, 0.5905], ["Si", 0.1666, 0.6663, 0.5484], ["Si", 0.3334, 0.0007, 0.5471], ["Si", 0.1681, 0.1678, 0.5486], ["Si", 0.3335, 0.4999, 0.5488], ["Si", 0.5003, 0.8323, 0.5478], ["Si", 0.5004, 0.3347, 0.5488], ["Si", 0.667, 0.6669, 0.549], ["Si", 0.8334, 0.9995, 0.5486], ["Si", 0.667, 0.1672, 0.5475], ["Si", 0.8339, 0.501, 0.5487], ["Si", 0.0002, 0.8338, 0.5482], ["Si", 0.9996, 0.3332, 0.5487], ["C", 0.1667, 0.5, 0.5344], ["C", 0.3333, 0.8333, 0.5344], ["C", 0.1667, 1.0, 0.5344], ["C", 0.3333, 0.3333, 0.5344], ["C", 0.5, 0.6667, 0.5344], ["C", 0.5, 0.1667, 0.5344], ["C", 0.6667, 0.5, 0.5344], ["C", 0.8333, 0.8333, 0.5344], ["C", 0.6667, 1.0, 0.5344], ["C", 0.8333, 0.3333, 0.5344], ["C", 0.0, 0.6667, 0.5344], ["C", 0.0, 0.1667, 0.5344], ["Si", 0.1667, 0.5, 0.4927], ["Si", 0.3333, 0.8333, 0.4927], ["Si", 0.1667, 1.0, 0.4927], ["Si", 0.3333, 0.3333, 0.4927], ["Si", 0.5, 0.6667, 0.4927], ["Si", 0.5, 0.1667, 0.4927], ["Si", 0.6667, 0.5, 0.4927], ["Si", 0.8333, 0.8333, 0.4927], ["Si", 0.6667, 1.0, 0.4927], ["Si", 0.8333, 0.3333, 0.4927], ["Si", 0.0, 0.6667, 0.4927], ["Si", 0.0, 0.1667, 0.4927], ["C", 0.1667, 0.6667, 0.4788], ["C", 0.3333, 0.0, 0.4788], ["C", 0.1667, 0.1667, 0.4788], ["C", 0.3333, 0.5, 0.4788], ["C", 0.5, 0.8333, 0.4788], ["C", 0.5, 0.3333, 0.4788], ["C", 0.6667, 0.6667, 0.4788], ["C", 0.8333, 0.0, 0.4788], ["C", 0.6667, 0.1667, 0.4788], ["C", 0.8333, 0.5, 0.4788], ["C", 0.0, 0.8333, 0.4788], ["C", 0.0, 0.3333, 0.4788], ["Si", 0.1667, 0.6667, 0.4372], ["Si", 0.3333, 0.0, 0.4372], ["Si", 0.1667, 0.1667, 0.4372], ["Si", 0.3333, 0.5, 0.4372], ["Si", 0.5, 0.8333, 0.4372], ["Si", 0.5, 0.3333, 0.4372], ["Si", 0.6667, 0.6667, 0.4372], ["Si", 0.8333, 0.0, 0.4372], ["Si", 0.6667, 0.1667, 0.4372], ["Si", 0.8333, 0.5, 0.4372], ["Si", 0.0, 0.8333, 0.4372], ["Si", 0.0, 0.3333, 0.4372], ["C", 1.0, 0.5, 0.4235], ["C", 0.1667, 0.8333, 0.4235], ["C", 0.0, 0.0, 0.4235], ["C", 0.1667, 0.3333, 0.4235], ["C", 0.3333, 0.6667, 0.4235], ["C", 0.3333, 0.1667, 0.4235], ["C", 0.5, 0.5, 0.4235], ["C", 0.6667, 0.8333, 0.4235], ["C", 0.5, 1.0, 0.4235], ["C", 0.6667, 0.3333, 0.4235], ["C", 0.8333, 0.6667, 0.4235], ["C", 0.8333, 0.1667, 0.4235], ["Si", 1.0, 0.5, 0.3817], ["Si", 0.1667, 0.8333, 0.3817], ["Si", 0.0, 0.0, 0.3817], ["Si", 0.1667, 0.3333, 0.3817], ["Si", 0.3333, 0.6667, 0.3817], ["Si", 0.3333, 0.1667, 0.3817], ["Si", 0.5, 0.5, 0.3817], ["Si", 0.6667, 0.8333, 0.3817], ["Si", 0.5, 1.0, 0.3817], ["Si", 0.6667, 0.3333, 0.3817], ["Si", 0.8333, 0.6667, 0.3817], ["Si", 0.8333, 0.1667, 0.3817], ["C", 0.1667, 0.6667, 0.3679], ["C", 0.3333, 0.0, 0.3679], ["C", 0.1667, 0.1667, 0.3679], ["C", 0.3333, 0.5, 0.3679], ["C", 0.5, 0.8333, 0.3679], ["C", 0.5, 0.3333, 0.3679], ["C", 0.6667, 0.6667, 0.3679], ["C", 0.8333, 0.0, 0.3679], ["C", 0.6667, 0.1667, 0.3679], ["C", 0.8333, 0.5, 0.3679], ["C", 0.0, 0.8333, 0.3679], ["C", 0.0, 0.3333, 0.3679], ["H", 0.1667, 0.6667, 0.3443], ["H", 0.3333, 0.0, 0.3443], ["H", 0.1667, 0.1667, 0.3443], ["H", 0.3333, 0.5, 0.3443], ["H", 0.5, 0.8333, 0.3443], ["H", 0.5, 0.3333, 0.3443], ["H", 0.6667, 0.6667, 0.3443], ["H", 0.8333, 0.0, 0.3443], ["H", 0.6667, 0.1667, 0.3443], ["H", 0.8333, 0.5, 0.3443], ["H", 0.0, 0.8333, 0.3443], ["H", 0.0, 0.3333, 0.3443], ["Si", 0.9954, 0.493, 0.9996], ["Si", 0.1643, 0.8324, 0.9998], ["Si", 0.9871, 0.991, 0.9961], ["Si", 0.1634, 0.3317, 0.9991], ["Si", 0.3292, 0.6692, 0.9983], ["Si", 0.3302, 0.17, 0.9972], ["Si", 0.4979, 0.5012, 0.9993], ["Si", 0.6629, 0.836, 1.0], ["Si", 0.4991, 0.0069, 0.0007], ["Si", 0.6641, 0.335, 0.0005], ["Si", 0.835, 0.6658, 0.004], ["Si", 0.8259, 0.162, 0.0013], ["C", 0.162, 0.6636, 0.0134], ["C", 0.3299, 0.0024, 0.0132], ["C", 0.1602, 0.1628, 0.0118], ["C", 0.331, 0.5016, 0.0127], ["C", 0.4959, 0.8351, 0.0133], ["C", 0.4968, 0.335, 0.0136], ["C", 0.6648, 0.6678, 0.0133], ["C", 0.8288, 0.9972, 0.0143], ["C", 0.6642, 0.1696, 0.0152], ["C", 0.8325, 0.4975, 0.0145], ["C", 1.0, 0.8345, 0.0143], ["C", 0.9973, 0.3298, 0.0139], ["Si", 0.1661, 0.6661, 0.0551], ["Si", 0.3325, 0.0009, 0.055], ["Si", 0.1651, 0.1654, 0.0541], ["Si", 0.3328, 0.5001, 0.0548], ["Si", 0.4992, 0.8337, 0.0551], ["Si", 0.4987, 0.3332, 0.0551], ["Si", 0.6667, 0.667, 0.0555], ["Si", 0.8331, 0.9995, 0.0553], ["Si", 0.666, 0.1671, 0.056], ["Si", 0.8336, 0.4997, 0.0559], ["Si", 0.0003, 0.8341, 0.0555], ["Si", 0.0, 0.3327, 0.0554], ["C", 0.1667, 0.5, 0.0692], ["C", 0.3333, 0.8333, 0.0692], ["C", 0.1667, 1.0, 0.0692], ["C", 0.3333, 0.3333, 0.0692], ["C", 0.5, 0.6667, 0.0692], ["C", 0.5, 0.1667, 0.0692], ["C", 0.6667, 0.5, 0.0692], ["C", 0.8333, 0.8333, 0.0692], ["C", 0.6667, 1.0, 0.0692], ["C", 0.8333, 0.3333, 0.0692], ["C", 0.0, 0.6667, 0.0692], ["C", 0.0, 0.1667, 0.0692], ["Si", 0.1667, 0.5, 0.1109], ["Si", 0.3333, 0.8333, 0.1109], ["Si", 0.1667, 1.0, 0.1109], ["Si", 0.3333, 0.3333, 0.1109], ["Si", 0.5, 0.6667, 0.1109], ["Si", 0.5, 0.1667, 0.1109], ["Si", 0.6667, 0.5, 0.1109], ["Si", 0.8333, 0.8333, 0.1109], ["Si", 0.6667, 1.0, 0.1109], ["Si", 0.8333, 0.3333, 0.1109], ["Si", 0.0, 0.6667, 0.1109], ["Si", 0.0, 0.1667, 0.1109], ["C", 0.1667, 0.6667, 0.1248], ["C", 0.3333, 0.0, 0.1248], ["C", 0.1667, 0.1667, 0.1248], ["C", 0.3333, 0.5, 0.1248], ["C", 0.5, 0.8333, 0.1248], ["C", 0.5, 0.3333, 0.1248], ["C", 0.6667, 0.6667, 0.1248], ["C", 0.8333, 0.0, 0.1248], ["C", 0.6667, 0.1667, 0.1248], ["C", 0.8333, 0.5, 0.1248], ["C", 0.0, 0.8333, 0.1248], ["C", 0.0, 0.3333, 0.1248], ["Si", 0.1667, 0.6667, 0.1664], ["Si", 0.3333, 0.0, 0.1664], ["Si", 0.1667, 0.1667, 0.1664], ["Si", 0.3333, 0.5, 0.1664], ["Si", 0.5, 0.8333, 0.1664], ["Si", 0.5, 0.3333, 0.1664], ["Si", 0.6667, 0.6667, 0.1664], ["Si", 0.8333, 0.0, 0.1664], ["Si", 0.6667, 0.1667, 0.1664], ["Si", 0.8333, 0.5, 0.1664], ["Si", 0.0, 0.8333, 0.1664], ["Si", 0.0, 0.3333, 0.1664], ["C", 1.0, 0.5, 0.1801], ["C", 0.1667, 0.8333, 0.1801], ["C", 0.0, 0.0, 0.1801], ["C", 0.1667, 0.3333, 0.1801], ["C", 0.3333, 0.6667, 0.1801], ["C", 0.3333, 0.1667, 0.1801], ["C", 0.5, 0.5, 0.1801], ["C", 0.6667, 0.8333, 0.1801], ["C", 0.5, 1.0, 0.1801], ["C", 0.6667, 0.3333, 0.1801], ["C", 0.8333, 0.6667, 0.1801], ["C", 0.8333, 0.1667, 0.1801], ["Si", 1.0, 0.5, 0.2218], ["Si", 0.1667, 0.8333, 0.2218], ["Si", 0.0, 0.0, 0.2218], ["Si", 0.1667, 0.3333, 0.2218], ["Si", 0.3333, 0.6667, 0.2218], ["Si", 0.3333, 0.1667, 0.2218], ["Si", 0.5, 0.5, 0.2218], ["Si", 0.6667, 0.8333, 0.2218], ["Si", 0.5, 1.0, 0.2218], ["Si", 0.6667, 0.3333, 0.2218], ["Si", 0.8333, 0.6667, 0.2218], ["Si", 0.8333, 0.1667, 0.2218], ["C", 0.1667, 0.6667, 0.2357], ["C", 0.3333, 0.0, 0.2357], ["C", 0.1667, 0.1667, 0.2357], ["C", 0.3333, 0.5, 0.2357], ["C", 0.5, 0.8333, 0.2357], ["C", 0.5, 0.3333, 0.2357], ["C", 0.6667, 0.6667, 0.2357], ["C", 0.8333, 0.0, 0.2357], ["C", 0.6667, 0.1667, 0.2357], ["C", 0.8333, 0.5, 0.2357], ["C", 0.0, 0.8333, 0.2357], ["C", 0.0, 0.3333, 0.2357], ["H", 0.1667, 0.6667, 0.2593], ["H", 0.3333, 0.0, 0.2593], ["H", 0.1667, 0.1667, 0.2593], ["H", 0.3333, 0.5, 0.2593], ["H", 0.5, 0.8333, 0.2593], ["H", 0.5, 0.3333, 0.2593], ["H", 0.6667, 0.6667, 0.2593], ["H", 0.8333, 0.0, 0.2593], ["H", 0.6667, 0.1667, 0.2593], ["H", 0.8333, 0.5, 0.2593], ["H", 0.0, 0.8333, 0.2593], ["H", 0.0, 0.3333, 0.2593], ["O", 0.6552, 0.8321, 0.6418], ["La", 0.1126, 0.6425, 0.9299], ["N", 0.7683, 0.4708, 0.8517], ["O", 0.9226, 0.5594, 0.7012], ["O", 0.5083, 0.0276, 0.965], ["O", 0.7724, 0.7046, 0.8209], ["O", 0.734, 0.1842, 0.698], ["O", 0.7131, 0.7113, 0.8865], ["O", 0.9843, 0.4734, 0.9638], ["O", 0.8537, 0.163, 0.7587], ["N", 0.9577, 0.9558, 0.9595], ["O", 0.2315, 0.6002, 0.7934], ["La", 0.5029, 0.8593, 0.9311], ["O", 0.4907, 0.3438, 0.9112], ["O", 0.1097, 0.8821, 0.7014], ["N", 0.3417, 0.1888, 0.9595], ["O", 0.423, 0.7956, 0.6961], ["O", 0.5497, 0.4073, 0.7997], ["La", 0.4576, 0.1491, 0.8082], ["La", 0.5698, 0.1053, 0.6618], ["O", 0.4885, 0.2849, 0.7085], ["La", 0.1484, 0.9953, 0.9295], ["O", 0.9528, 0.9826, 0.848], ["La", 0.2862, 0.2725, 0.6741], ["La", 0.7163, 0.5049, 0.6724], ["O", 0.1877, 0.9953, 0.8722], ["La", 0.9168, 0.9153, 0.6802], ["La", 0.9655, 0.7196, 0.7394], ["La", 0.9784, 0.9318, 0.7969], ["Hf", 0.2108, 0.7806, 0.7938], ["Hf", 0.7701, 0.5192, 0.8067], ["O", 0.0644, 0.1882, 0.7892], ["Hf", 0.3613, 0.9485, 0.8707], ["O", 0.5006, 0.5099, 0.6422], ["O", 0.5393, 0.0921, 0.7602], ["O", 0.7579, 0.9789, 0.802], ["O", 0.3224, 0.2576, 0.8393], ["O", 0.7591, 0.5217, 0.7584], ["O", 0.3681, 0.5073, 0.6968], ["O", 0.1781, 0.7341, 0.8772], ["La", 0.5444, 0.4631, 0.8649], ["O", 0.5064, 0.6739, 0.7592], ["O", 0.1598, 0.336, 0.6404], ["La", 0.964, 0.3109, 0.6745], ["O", 0.9984, 0.6936, 0.7996], ["O", 0.1691, 0.3392, 0.9624], ["La", 0.2817, 0.6012, 0.7375], ["O", 0.8138, 0.3364, 0.7981], ["Hf", 0.4952, 0.6826, 0.6717], ["La", 0.951, 0.2484, 0.9297], ["O", 0.1559, 0.2152, 0.9045], ["O", 0.6659, 0.3419, 0.9648], ["O", 0.443, 0.5907, 0.8419], ["La", 0.2261, 0.5523, 0.865], ["O", 0.5289, 0.1563, 0.8589], ["O", 0.3326, 0.5216, 0.9072], ["O", 0.1879, 0.8544, 0.6377], ["O", 0.0181, 0.0198, 0.639], ["La", 0.7599, 0.3037, 0.7427], ["O", 0.357, 0.1592, 0.6397], ["N", 0.0528, 0.1578, 0.7009], ["O", 0.4841, 0.852, 0.8791], ["O", 0.8077, 0.1489, 0.6396], ["O", 0.5012, 0.5122, 0.9629], ["O", 0.094, 0.3131, 0.8399], ["La", 0.3253, 0.0293, 0.7352], ["O", 0.2143, 0.7719, 0.7483], ["O", 0.7951, 0.1523, 0.8487], ["O", 0.0113, 0.5117, 0.6406], ["Hf", 0.1375, 0.1573, 0.8615], ["N", 0.2294, 0.9925, 0.7814], ["La", 0.945, 0.7429, 0.8654], ["Hf", 0.5265, 0.1988, 0.9361], ["O", 0.6667, 0.6927, 0.6965], ["O", 0.6504, 0.8261, 0.9639], ["Hf", 0.0595, 0.2318, 0.7422], ["La", 0.5345, 0.4923, 0.7387], ["La", 0.6607, 0.8422, 0.8473], ["O", 0.0433, 0.3998, 0.7285], ["O", 0.383, 0.9957, 0.9149], ["Hf", 0.3415, 0.3761, 0.9344], ["O", 0.874, 0.8847, 0.7493], ["O", 0.809, 0.1488, 0.9663], ["O", 0.3251, 0.6815, 0.9623], ["O", 0.1603, 0.826, 0.9641], ["Hf", 0.7591, 0.289, 0.8713], ["La", 0.6728, 0.9174, 0.7534], ["La", 0.1571, 0.7115, 0.6733], ["O", 0.9688, 0.4125, 0.8926], ["Hf", 0.8913, 0.1999, 0.8085], ["O", 0.3407, 0.6743, 0.6406], ["La", 0.304, 0.4158, 0.8032], ["La", 0.7638, 0.7123, 0.94], ["N", 0.6723, 0.3247, 0.6412], ["O", 0.6927, 0.2006, 0.9116], ["O", 0.8517, 0.6923, 0.6405], ["O", 0.2776, 0.366, 0.7515], ["O", 0.9659, 0.7373, 0.9157], ["O", 0.3525, 0.8969, 0.8259]]}, "structure_after_r2scan": {"lattice_angstrom": [[9.228, 5.328, 0.0], [-9.228, 5.328, 0.0], [0.0, 0.0, 45.404]], "sites_fractional": [["Si", 0.001, 0.4998, 0.6048], ["Si", 0.1693, 0.8343, 0.6027], ["Si", 0.0056, 0.0031, 0.6037], ["Si", 0.1672, 0.3325, 0.6047], ["Si", 0.332, 0.6641, 0.6044], ["Si", 0.3383, 0.1676, 0.604], ["Si", 0.5018, 0.5012, 0.6054], ["Si", 0.67, 0.8345, 0.6055], ["Si", 0.4991, 0.9977, 0.5929], ["Si", 0.6671, 0.3323, 0.6049], ["Si", 0.839, 0.6716, 0.6049], ["Si", 0.8338, 0.1618, 0.6035], ["C", 0.1679, 0.6659, 0.5899], ["C", 0.3339, 0.0007, 0.5881], ["C", 0.1714, 0.1688, 0.5899], ["C", 0.3346, 0.4999, 0.5906], ["C", 0.5011, 0.8307, 0.59], ["C", 0.5026, 0.3357, 0.5903], ["C", 0.6686, 0.668, 0.5911], ["C", 0.8347, 0.9978, 0.5899], ["C", 0.668, 0.1655, 0.5891], ["C", 0.8348, 0.5011, 0.5908], ["C", 0.0035, 0.8354, 0.5896], ["C", 0.9994, 0.3318, 0.5905], ["Si", 0.166, 0.6654, 0.5485], ["Si", 0.3322, 0.0003, 0.5467], ["Si", 0.1678, 0.1678, 0.5486], ["Si", 0.333, 0.4992, 0.5489], ["Si", 0.5002, 0.8316, 0.5473], ["Si", 0.5004, 0.3349, 0.5488], ["Si", 0.6675, 0.6669, 0.5491], ["Si", 0.8339, 0.9991, 0.5485], ["Si", 0.6676, 0.1676, 0.547], ["Si", 0.8334, 0.5007, 0.549], ["Si", 0.9999, 0.8331, 0.5484], ["Si", 0.0002, 0.3329, 0.5488], ["C", 0.1667, 0.5, 0.5344], ["C", 0.3333, 0.8333, 0.5344], ["C", 0.1667, 1.0, 0.5344], ["C", 0.3333, 0.3333, 0.5344], ["C", 0.5, 0.6667, 0.5344], ["C", 0.5, 0.1667, 0.5344], ["C", 0.6667, 0.5, 0.5344], ["C", 0.8333, 0.8333, 0.5344], ["C", 0.6667, 1.0, 0.5344], ["C", 0.8333, 0.3333, 0.5344], ["C", 0.0, 0.6667, 0.5344], ["C", 0.0, 0.1667, 0.5344], ["Si", 0.1667, 0.5, 0.4927], ["Si", 0.3333, 0.8333, 0.4927], ["Si", 0.1667, 1.0, 0.4927], ["Si", 0.3333, 0.3333, 0.4927], ["Si", 0.5, 0.6667, 0.4927], ["Si", 0.5, 0.1667, 0.4927], ["Si", 0.6667, 0.5, 0.4927], ["Si", 0.8333, 0.8333, 0.4927], ["Si", 0.6667, 1.0, 0.4927], ["Si", 0.8333, 0.3333, 0.4927], ["Si", 0.0, 0.6667, 0.4927], ["Si", 0.0, 0.1667, 0.4927], ["C", 0.1667, 0.6667, 0.4788], ["C", 0.3333, 0.0, 0.4788], ["C", 0.1667, 0.1667, 0.4788], ["C", 0.3333, 0.5, 0.4788], ["C", 0.5, 0.8333, 0.4788], ["C", 0.5, 0.3333, 0.4788], ["C", 0.6667, 0.6667, 0.4788], ["C", 0.8333, 0.0, 0.4788], ["C", 0.6667, 0.1667, 0.4788], ["C", 0.8333, 0.5, 0.4788], ["C", 0.0, 0.8333, 0.4788], ["C", 0.0, 0.3333, 0.4788], ["Si", 0.1667, 0.6667, 0.4372], ["Si", 0.3333, 0.0, 0.4372], ["Si", 0.1667, 0.1667, 0.4372], ["Si", 0.3333, 0.5, 0.4372], ["Si", 0.5, 0.8333, 0.4372], ["Si", 0.5, 0.3333, 0.4372], ["Si", 0.6667, 0.6667, 0.4372], ["Si", 0.8333, 0.0, 0.4372], ["Si", 0.6667, 0.1667, 0.4372], ["Si", 0.8333, 0.5, 0.4372], ["Si", 0.0, 0.8333, 0.4372], ["Si", 0.0, 0.3333, 0.4372], ["C", 1.0, 0.5, 0.4235], ["C", 0.1667, 0.8333, 0.4235], ["C", 0.0, 0.0, 0.4235], ["C", 0.1667, 0.3333, 0.4235], ["C", 0.3333, 0.6667, 0.4235], ["C", 0.3333, 0.1667, 0.4235], ["C", 0.5, 0.5, 0.4235], ["C", 0.6667, 0.8333, 0.4235], ["C", 0.5, 1.0, 0.4235], ["C", 0.6667, 0.3333, 0.4235], ["C", 0.8333, 0.6667, 0.4235], ["C", 0.8333, 0.1667, 0.4235], ["Si", 1.0, 0.5, 0.3817], ["Si", 0.1667, 0.8333, 0.3817], ["Si", 0.0, 0.0, 0.3817], ["Si", 0.1667, 0.3333, 0.3817], ["Si", 0.3333, 0.6667, 0.3817], ["Si", 0.3333, 0.1667, 0.3817], ["Si", 0.5, 0.5, 0.3817], ["Si", 0.6667, 0.8333, 0.3817], ["Si", 0.5, 1.0, 0.3817], ["Si", 0.6667, 0.3333, 0.3817], ["Si", 0.8333, 0.6667, 0.3817], ["Si", 0.8333, 0.1667, 0.3817], ["C", 0.1667, 0.6667, 0.3679], ["C", 0.3333, 0.0, 0.3679], ["C", 0.1667, 0.1667, 0.3679], ["C", 0.3333, 0.5, 0.3679], ["C", 0.5, 0.8333, 0.3679], ["C", 0.5, 0.3333, 0.3679], ["C", 0.6667, 0.6667, 0.3679], ["C", 0.8333, 0.0, 0.3679], ["C", 0.6667, 0.1667, 0.3679], ["C", 0.8333, 0.5, 0.3679], ["C", 0.0, 0.8333, 0.3679], ["C", 0.0, 0.3333, 0.3679], ["H", 0.1667, 0.6667, 0.3443], ["H", 0.3333, 0.0, 0.3443], ["H", 0.1667, 0.1667, 0.3443], ["H", 0.3333, 0.5, 0.3443], ["H", 0.5, 0.8333, 0.3443], ["H", 0.5, 0.3333, 0.3443], ["H", 0.6667, 0.6667, 0.3443], ["H", 0.8333, 0.0, 0.3443], ["H", 0.6667, 0.1667, 0.3443], ["H", 0.8333, 0.5, 0.3443], ["H", 0.0, 0.8333, 0.3443], ["H", 0.0, 0.3333, 0.3443], ["Si", 0.0001, 0.4952, 0.999], ["Si", 0.1667, 0.8318, 0.0004], ["Si", 0.9867, 0.9891, 0.9965], ["Si", 0.1636, 0.3304, 0.0], ["Si", 0.3351, 0.6734, 0.9981], ["Si", 0.3286, 0.168, 0.9973], ["Si", 0.4952, 0.4977, 0.9992], ["Si", 0.6648, 0.8348, 0.9996], ["Si", 0.4992, 0.0077, 0.0012], ["Si", 0.6632, 0.3342, 1.0], ["Si", 0.8359, 0.6683, 0.0091], ["Si", 0.8249, 0.1593, 0.0004], ["C", 0.1649, 0.6639, 0.0133], ["C", 0.33, 0.0018, 0.0136], ["C", 0.16, 0.1615, 0.0122], ["C", 0.3318, 0.5022, 0.0128], ["C", 0.5001, 0.8374, 0.0134], ["C", 0.4967, 0.3335, 0.0134], ["C", 0.6647, 0.6653, 0.0132], ["C", 0.8292, 0.9965, 0.0142], ["C", 0.666, 0.1709, 0.0149], ["C", 0.8338, 0.4989, 0.0133], ["C", 0.0018, 0.8343, 0.0149], ["C", 0.9961, 0.3289, 0.0134], ["Si", 0.167, 0.6658, 0.0549], ["Si", 0.3328, 0.0008, 0.055], ["Si", 0.165, 0.1651, 0.0542], ["Si", 0.3326, 0.5, 0.0547], ["Si", 0.5001, 0.8347, 0.055], ["Si", 0.4981, 0.3322, 0.0549], ["Si", 0.6657, 0.6664, 0.0561], ["Si", 0.833, 0.9999, 0.0552], ["Si", 0.6662, 0.1672, 0.0557], ["Si", 0.8337, 0.499, 0.0562], ["Si", 0.0015, 0.8348, 0.0564], ["Si", 0.9997, 0.3323, 0.055], ["C", 0.1667, 0.5, 0.0692], ["C", 0.3333, 0.8333, 0.0692], ["C", 0.1667, 1.0, 0.0692], ["C", 0.3333, 0.3333, 0.0692], ["C", 0.5, 0.6667, 0.0692], ["C", 0.5, 0.1667, 0.0692], ["C", 0.6667, 0.5, 0.0692], ["C", 0.8333, 0.8333, 0.0692], ["C", 0.6667, 1.0, 0.0692], ["C", 0.8333, 0.3333, 0.0692], ["C", 0.0, 0.6667, 0.0692], ["C", 0.0, 0.1667, 0.0692], ["Si", 0.1667, 0.5, 0.1109], ["Si", 0.3333, 0.8333, 0.1109], ["Si", 0.1667, 1.0, 0.1109], ["Si", 0.3333, 0.3333, 0.1109], ["Si", 0.5, 0.6667, 0.1109], ["Si", 0.5, 0.1667, 0.1109], ["Si", 0.6667, 0.5, 0.1109], ["Si", 0.8333, 0.8333, 0.1109], ["Si", 0.6667, 1.0, 0.1109], ["Si", 0.8333, 0.3333, 0.1109], ["Si", 0.0, 0.6667, 0.1109], ["Si", 0.0, 0.1667, 0.1109], ["C", 0.1667, 0.6667, 0.1248], ["C", 0.3333, 0.0, 0.1248], ["C", 0.1667, 0.1667, 0.1248], ["C", 0.3333, 0.5, 0.1248], ["C", 0.5, 0.8333, 0.1248], ["C", 0.5, 0.3333, 0.1248], ["C", 0.6667, 0.6667, 0.1248], ["C", 0.8333, 0.0, 0.1248], ["C", 0.6667, 0.1667, 0.1248], ["C", 0.8333, 0.5, 0.1248], ["C", 0.0, 0.8333, 0.1248], ["C", 0.0, 0.3333, 0.1248], ["Si", 0.1667, 0.6667, 0.1664], ["Si", 0.3333, 0.0, 0.1664], ["Si", 0.1667, 0.1667, 0.1664], ["Si", 0.3333, 0.5, 0.1664], ["Si", 0.5, 0.8333, 0.1664], ["Si", 0.5, 0.3333, 0.1664], ["Si", 0.6667, 0.6667, 0.1664], ["Si", 0.8333, 0.0, 0.1664], ["Si", 0.6667, 0.1667, 0.1664], ["Si", 0.8333, 0.5, 0.1664], ["Si", 0.0, 0.8333, 0.1664], ["Si", 0.0, 0.3333, 0.1664], ["C", 1.0, 0.5, 0.1801], ["C", 0.1667, 0.8333, 0.1801], ["C", 0.0, 0.0, 0.1801], ["C", 0.1667, 0.3333, 0.1801], ["C", 0.3333, 0.6667, 0.1801], ["C", 0.3333, 0.1667, 0.1801], ["C", 0.5, 0.5, 0.1801], ["C", 0.6667, 0.8333, 0.1801], ["C", 0.5, 1.0, 0.1801], ["C", 0.6667, 0.3333, 0.1801], ["C", 0.8333, 0.6667, 0.1801], ["C", 0.8333, 0.1667, 0.1801], ["Si", 1.0, 0.5, 0.2218], ["Si", 0.1667, 0.8333, 0.2218], ["Si", 0.0, 0.0, 0.2218], ["Si", 0.1667, 0.3333, 0.2218], ["Si", 0.3333, 0.6667, 0.2218], ["Si", 0.3333, 0.1667, 0.2218], ["Si", 0.5, 0.5, 0.2218], ["Si", 0.6667, 0.8333, 0.2218], ["Si", 0.5, 1.0, 0.2218], ["Si", 0.6667, 0.3333, 0.2218], ["Si", 0.8333, 0.6667, 0.2218], ["Si", 0.8333, 0.1667, 0.2218], ["C", 0.1667, 0.6667, 0.2357], ["C", 0.3333, 0.0, 0.2357], ["C", 0.1667, 0.1667, 0.2357], ["C", 0.3333, 0.5, 0.2357], ["C", 0.5, 0.8333, 0.2357], ["C", 0.5, 0.3333, 0.2357], ["C", 0.6667, 0.6667, 0.2357], ["C", 0.8333, 0.0, 0.2357], ["C", 0.6667, 0.1667, 0.2357], ["C", 0.8333, 0.5, 0.2357], ["C", 0.0, 0.8333, 0.2357], ["C", 0.0, 0.3333, 0.2357], ["H", 0.1667, 0.6667, 0.2593], ["H", 0.3333, 0.0, 0.2593], ["H", 0.1667, 0.1667, 0.2593], ["H", 0.3333, 0.5, 0.2593], ["H", 0.5, 0.8333, 0.2593], ["H", 0.5, 0.3333, 0.2593], ["H", 0.6667, 0.6667, 0.2593], ["H", 0.8333, 0.0, 0.2593], ["H", 0.6667, 0.1667, 0.2593], ["H", 0.8333, 0.5, 0.2593], ["H", 0.0, 0.8333, 0.2593], ["H", 0.0, 0.3333, 0.2593], ["O", 0.6537, 0.8336, 0.6416], ["La", 0.1501, 0.6588, 0.9308], ["N", 0.7694, 0.4559, 0.8522], ["O", 0.9232, 0.5441, 0.701], ["O", 0.5064, 0.0363, 0.9657], ["O", 0.768, 0.6855, 0.8223], ["O", 0.7332, 0.167, 0.6977], ["O", 0.7118, 0.7048, 0.8889], ["O", 0.9948, 0.4803, 0.963], ["O", 0.856, 0.1513, 0.759], ["N", 0.9541, 0.9402, 0.9607], ["O", 0.2295, 0.5863, 0.7941], ["La", 0.5574, 0.9107, 0.9312], ["O", 0.4878, 0.3475, 0.9114], ["O", 0.1151, 0.8693, 0.7011], ["N", 0.3371, 0.1856, 0.9593], ["O", 0.4307, 0.7943, 0.6957], ["O", 0.5512, 0.3943, 0.8015], ["La", 0.4585, 0.1341, 0.8078], ["La", 0.582, 0.0843, 0.6609], ["O", 0.5, 0.2904, 0.7083], ["La", 0.1407, 0.9863, 0.9299], ["O", 0.9469, 0.9657, 0.848], ["La", 0.2918, 0.2671, 0.6749], ["La", 0.7151, 0.4903, 0.6721], ["O", 0.1832, 0.9812, 0.8726], ["La", 0.9209, 0.9021, 0.68], ["La", 0.9695, 0.7075, 0.7389], ["La", 0.9721, 0.9138, 0.7967], ["Hf", 0.2122, 0.7684, 0.7943], ["Hf", 0.7738, 0.5048, 0.8071], ["O", 0.0641, 0.1703, 0.7887], ["Hf", 0.3611, 0.9377, 0.8716], ["O", 0.5027, 0.5073, 0.642], ["O", 0.5434, 0.0835, 0.7595], ["O", 0.7568, 0.96, 0.801], ["O", 0.3138, 0.2404, 0.839], ["O", 0.7626, 0.511, 0.7591], ["O", 0.3653, 0.5023, 0.696], ["O", 0.181, 0.7232, 0.8773], ["La", 0.5406, 0.4393, 0.8621], ["O", 0.507, 0.6663, 0.7592], ["O", 0.1631, 0.3314, 0.6406], ["La", 0.9703, 0.3038, 0.6747], ["O", 0.001, 0.6823, 0.8011], ["O", 0.1679, 0.3329, 0.9637], ["La", 0.2829, 0.5891, 0.7375], ["O", 0.8137, 0.3231, 0.7983], ["Hf", 0.4986, 0.6765, 0.6713], ["La", 0.9622, 0.2669, 0.9308], ["O", 0.1496, 0.2032, 0.9043], ["O", 0.6654, 0.3457, 0.9641], ["O", 0.434, 0.5704, 0.8437], ["La", 0.2045, 0.5251, 0.8643], ["O", 0.5214, 0.1507, 0.8596], ["O", 0.2781, 0.5, 0.9111], ["O", 0.191, 0.8505, 0.6379], ["O", 0.0121, 0.0141, 0.639], ["La", 0.766, 0.2949, 0.7426], ["O", 0.3485, 0.1548, 0.6392], ["N", 0.0548, 0.1462, 0.7011], ["O", 0.4996, 0.8606, 0.8812], ["O", 0.8124, 0.1457, 0.6391], ["O", 0.4956, 0.5054, 0.9628], ["O", 0.0809, 0.2902, 0.839], ["La", 0.3303, 0.0175, 0.7348], ["O", 0.216, 0.7588, 0.7487], ["O", 0.7787, 0.1281, 0.8472], ["O", 0.0104, 0.5047, 0.6408], ["Hf", 0.1309, 0.1388, 0.8616], ["N", 0.2306, 0.9781, 0.7811], ["La", 0.9443, 0.7274, 0.8665], ["Hf", 0.5188, 0.2001, 0.9361], ["O", 0.6679, 0.6861, 0.6962], ["O", 0.6529, 0.8139, 0.9639], ["Hf", 0.0622, 0.2186, 0.7423], ["La", 0.5414, 0.4872, 0.7395], ["La", 0.6551, 0.8244, 0.8469], ["O", 0.0439, 0.3854, 0.7283], ["O", 0.3793, 0.9909, 0.9155], ["Hf", 0.3327, 0.3718, 0.9344], ["O", 0.8756, 0.8696, 0.748], ["O", 0.804, 0.1376, 0.9651], ["O", 0.3435, 0.6978, 0.9625], ["O", 0.1614, 0.8268, 0.9649], ["Hf", 0.7523, 0.2682, 0.8709], ["La", 0.6753, 0.9067, 0.751], ["La", 0.1617, 0.7039, 0.6727], ["O", 0.9593, 0.3898, 0.8895], ["Hf", 0.8876, 0.1815, 0.8082], ["O", 0.343, 0.6729, 0.6404], ["La", 0.2995, 0.4004, 0.8033], ["La", 0.7554, 0.6891, 0.9379], ["N", 0.6637, 0.3073, 0.6415], ["O", 0.6853, 0.1842, 0.9122], ["O", 0.8488, 0.6843, 0.6408], ["O", 0.2805, 0.3544, 0.7511], ["O", 0.9659, 0.7237, 0.9167], ["O", 0.3554, 0.8853, 0.8265]]}, "definitions": "The barrier for holes is the channel's valence edge less the insulator's, and that for electrons is the insulator's conduction edge less the channel's. By our own rule, the glass's valence edge passes over one filled level for every 20 anions, which in oxides usually puts it 0.2 to 0.7 eV under the highest, and with nitrogen can put it further. Its conduction edge passes over up to as many empty levels that are spread over fewer than ten atoms.", "run_times": ["r²SCAN and HSE06 on the channel's crystal (8 atoms): 8 s on 16 vCPUs (Intel Xeon).", "melt, quench and vibrations of the glass with PET-MAD, 6 runs (95 atoms): 1,809 to 1,897 s each on 4 vCPUs (AMD EPYC).", "r²SCAN relaxation of the glass in the DFT code, 6 runs (95 atoms): 233 to 1,600 s each on 16 vCPUs (AMD EPYC, Intel Xeon).", "levels of the glass in the DFT code, once with HSE06 and twice with dielectric-dependent PBE0, 6 runs (95 atoms): 340 to 609 s each on 16 vCPUs (AMD EPYC, Intel Xeon).", "melt and quench of the insulator on the channel with PET-MAD, 10 runs (267 atoms): 984 to 2,404 s each on 16 vCPUs (AMD EPYC).", "r²SCAN relaxation of the stack in the DFT code, 10 runs (363 atoms): 242 to 751 s each on 16 vCPUs (AMD EPYC, Intel Xeon)."]}